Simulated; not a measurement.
{"formula": "Zr(IO3)4", "space_group": "P4/n", "property": "band gap under pressure", "method": {"name": "r²SCAN+rVV10, from cells of slightly less and more volume with the shape and atoms relaxed, at 0 K", "program": "dft", "known_error": "In our tests of r²SCAN on nine mostly stiff crystals without moments, the gap's dE/d ln V was on average 1.0 eV from the measured one and its dE/dP 7 meV per GPa, though a soft crystal's error per GPa can be many times that."}, "notes": ["The slopes leave out spin–orbit coupling, which can change them.", "The remaining notes are on the crystal's structure and ground state.", "The gap in r²SCAN+rVV10 is typically 20 to 30% too narrow, by our tests."], "caution": "Some of these results are doubtful; see the notes after them.", "structure": {"origin_choice": 2, "cell": {"a": 8.375, "c": 7.362}, "sites": [["Zr", "2c", 0.25, 0.25, 0.0582], ["I", "8g", 0.0016, 0.0319, 0.7276], ["O", "8g", -0.0006, 0.6506, 0.4481], ["O", "8g", 0.0428, 0.1765, 0.2211], ["O", "8g", 0.045, 0.34, 0.9037]], "relaxed_in": "r²SCAN+rVV10", "starting_structure": "a measured one from the Crystallography Open Database"}, "values": {"gap_slope_with_pressure_meV_per_GPa": null, "gap_slope_with_log_volume_eV": null, "least_direct_gap_slope_with_log_volume_eV": null, "hydrostatic_bulk_modulus_GPa": 51.8}, "ground_state": {"method": "r²SCAN+rVV10", "program": "dft", "energy_above_hull_meV_per_atom": 0, "band_gap_eV": 3.73, "band_gap_with_spin_orbit_eV": 3.7, "magnetic_order": "none"}, "notes_on_the_results": {"notes": ["With 2% less and more volume (steps of 0.02 in ln V), and the shape and atoms relaxed, the pressure changes by +1.10 and −0.97 GPa, which is a bulk modulus of 51.8 GPa. Each 1% of volume changes a by 0.32% and c by 0.37%.", "The r²SCAN+rVV10 gap changes by −80 meV when squeezed and by +71 meV when stretched. Those make no single slope, as the top of the valence bands moves to another k-point when stretched. The squeezed side alone gives a dE/d ln V of 4.00 eV and the stretched side 3.55, and neither counts as a result.", "The least direct gap is given no slope, since the cell folds the bands of a smaller one.", "Its elastic constants didn't settle whether the structure is mechanically stable, and these results are for it with its symmetry kept."]}, "run_times": {"this_property": ["r²SCAN+rVV10 relaxation in a fixed cell, 5 runs (34 atoms, 96 k-points): from 30 s (3 steps) to 54 s (6 steps) on 16 vCPUs (AMD EPYC), summing to 3.4 min.", "r²SCAN+rVV10 single point with band energies, 3 runs (34 atoms): from 13 s (3×3×3 k-mesh, bands at 30 k-points) to 17 s (16 k-points, bands at 31 k-points) on 16 vCPUs (AMD EPYC), summing to 45 s.", "Together these used 66 vCPU-minutes."]}}